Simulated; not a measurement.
{"formula": "PbTe2", "space_group": "Pnnm", "property": "phonon spectrum", "method": {"name": "harmonic phonons by finite displacements in r²SCAN+rVV10", "program": "Our DFT code for the forces and phonopy 4.13 for the interpolation, with our own scripts for the force constants and sums", "known_error": "In our tests of r²SCAN, 11 of 136 crystals with a measured structure had an imaginary mode, and in 7 crystals whose lowest mode was at 20i to 73i cm⁻¹, VASP's lay within 9 cm⁻¹ of it."}, "notes": ["The force constants are from frozen waves at 8 distinct wavevectors, on a superlattice that is at least 9 Å across.", "The LO–TO splitting is from Born charges and ε∞ found by perturbation theory in our DFT code with r²SCAN.", "The zone's boundary is listed only where a wave doubles the cell.", "The dispersion's lines are in the reciprocal axes of the conventional cell, and run from Γ up to the wave that doubles the primitive cell. A point with * is interpolated, which is least sure for the lowest branches, and can make a real mode imaginary. At ζ = 0 the longitudinal modes have their shift for that direction. On a superlattice under 10 Å across, a low mode with * can be off by half or more, as one was in our test of HfVGe.", "A negative frequency is an imaginary one.", "Wavevectors q are in the reciprocal axes of the conventional cell.", "The vibrations are calculated without spin–orbit coupling, which can shift them with such heavy atoms.", "The remaining notes are on the crystal's structure and ground state.", "Without spin–orbit coupling, the gap in r²SCAN+rVV10 of a compound of Pb, Bi or Po can be far wider than the real one, as it is in PbTe and Bi₂Te₃.", "With spin–orbit coupling a gap in r²SCAN+rVV10 is usually too narrow, so it needn't be nearer the real one than the gap without."], "caution": "Some of these results are doubtful; see the notes after them.", "structure": {"cell": {"a": 6.124, "b": 7.969, "c": 4.711}, "sites": [["Pb", "2a", 0, 0, 0], ["Te", "4g", 0.1666, 0.3838, 0]], "relaxed_in": "r²SCAN+rVV10", "starting_structure": "a calculated one from the Alexandria database"}, "values": {"has_imaginary_modes": true, "most_imaginary_frequency_cm-1": -23, "most_imaginary_at": "q = (1/2, 0, 0)", "highest_frequency_cm-1": 184, "optical_frequencies_at_gamma_cm-1": [3, 9, 27, 58, 66, 70, 71, 72, 74, 81, 83, 101, 101, 182, 184], "frequencies_at_zone_boundary_cm-1": {"q = (1/2, 0, 0)": [-23, -23, 19, 19, 50, 50, 63, 63, 71, 71, 77, 77, 96, 96, 104, 104, 180, 180], "q = (1/2, 1/2, 0)": [-18, -18, 20, 20, 50, 50, 72, 72, 78, 78, 78, 78, 96, 96, 99, 99, 178, 178], "q = (0, 0, 1/2)": [-13, -13, 16, 16, 54, 54, 56, 56, 75, 75, 80, 80, 90, 90, 104, 104, 180, 180], "q = (0, 1/2, 1/2)": [-8, -8, 25, 25, 46, 46, 76, 76, 79, 79, 81, 81, 94, 94, 94, 94, 178, 178], "q = (0, 1/2, 0)": [-8, -8, 20, 20, 56, 56, 64, 64, 65, 65, 74, 74, 92, 92, 106, 106, 180, 180], "q = (1/2, 1/2, 1/2)": [17, 17, 31, 31, 51, 51, 64, 64, 65, 65, 80, 80, 92, 92, 101, 101, 179, 179], "q = (1/2, 0, 1/2)": [17, 17, 20, 20, 28, 28, 59, 59, 75, 75, 80, 80, 80, 80, 98, 98, 181, 181]}, "dispersion_cm-1": {"(ζ, 0, 0)": {"ζ = 0": [0, 0, 0, 3, 16, 27, 58, 68, 70, 71, 72, 74, 81, 101, 101, 106, 182, 184], "ζ = 1/8*": [-10, -7, 8, 14, 18, 30, 59, 67, 72, 72, 72, 76, 81, 100, 101, 106, 182, 183], "ζ = 1/4*": [-18, -14, 14, 18, 31, 37, 63, 65, 72, 75, 75, 77, 83, 100, 101, 107, 181, 182], "ζ = 3/8*": [-23, -20, 17, 19, 43, 45, 62, 67, 70, 72, 77, 77, 91, 99, 101, 106, 180, 181], "ζ = 11/24*": [-23, -22, 18, 19, 49, 49, 62, 65, 70, 72, 77, 77, 95, 97, 103, 105, 180, 180], "ζ = 1/2": [-23, -23, 19, 19, 50, 50, 63, 63, 71, 71, 77, 77, 96, 96, 104, 104, 180, 180]}, "(0, ζ, 0)": {"ζ = 0": [0, 0, 0, 3, 9, 27, 58, 66, 71, 72, 74, 77, 83, 101, 101, 101, 182, 184], "ζ = 1/8*": [-3, 1, 6, 17, 22, 27, 58, 67, 71, 73, 74, 76, 83, 98, 101, 104, 182, 183], "ζ = 1/4*": [-6, -5, 11, 25, 33, 38, 60, 67, 70, 73, 74, 74, 85, 96, 102, 106, 181, 182], "ζ = 3/8*": [-8, -7, 16, 23, 46, 52, 63, 64, 68, 70, 74, 74, 88, 94, 104, 107, 180, 181], "ζ = 11/24*": [-8, -8, 19, 21, 53, 57, 62, 64, 66, 66, 74, 74, 91, 92, 105, 107, 180, 180], "ζ = 1/2": [-8, -8, 20, 20, 56, 56, 64, 64, 65, 65, 74, 74, 92, 92, 106, 106, 180, 180]}, "(0, 0, ζ)": {"ζ = 0": [0, 0, 0, 3, 9, 27, 58, 66, 70, 71, 72, 81, 83, 101, 101, 104, 182, 184], "ζ = 1/8*": [7, 10, 16, 23, 25, 27, 60, 64, 67, 71, 74, 81, 84, 95, 100, 107, 182, 183], "ζ = 1/4*": [11, 12, 21, 25, 41, 45, 54, 65, 66, 73, 75, 83, 85, 88, 100, 108, 181, 182], "ζ = 3/8*": [-10, 13, 14, 20, 51, 51, 55, 63, 73, 73, 77, 83, 88, 88, 102, 107, 180, 181], "ζ = 11/24*": [-15, -8, 15, 16, 54, 54, 55, 58, 74, 76, 78, 81, 90, 90, 104, 105, 180, 180], "ζ = 1/2": [-13, -13, 16, 16, 54, 54, 56, 56, 75, 75, 80, 80, 90, 90, 104, 104, 180, 180]}}, "density_of_states": {"bin_width_cm-1": 10, "percent_of_modes": [1, 7, 9, 5, 5, 5, 11, 15, 10, 10, 7, 0, 0, 0, 0, 0, 0, 6, 5], "percent_imaginary": 2.2}, "mean_frequency_cm-1": null, "zero_point_energy_meV_per_atom": null, "vibrational_entropy_J_per_K_mol_atoms": null, "isochoric_heat_capacity_J_per_K_mol_atoms": null}, "ground_state": {"method": "r²SCAN+rVV10", "program": "our DFT code", "energy_above_hull_meV_per_atom": 108, "magnetic_order": "none"}, "notes_on_the_results": {"notes": ["There are imaginary modes at 5 of the 8 wavevectors that were calculated. The lowest calculated mode is 23i cm⁻¹ at q = (1/2, 0, 0). It has 57% of its kinetic energy on Te and 43% on Pb, and moves the atoms mostly along c. So the crystal would probably distort at 0 K, unless zero-point motion prevents it. Heat can make such a structure stable, which harmonic phonons can't show.", "The optical frequencies at Γ are without the shift of the longitudinal modes, which takes none above the highest.", "The sums over the modes don't count as values, since they need every mode to be real. With every imaginary mode, which is 2.2% of all, taken as a real one of the same size, the sums over the zone give a mean frequency of 74 cm⁻¹, a zero-point energy of 13.9 meV per atom, and at 298 K an entropy of 56.4 and a heat capacity of 24.6 J/(K·mol of atoms). The lowest gap in the spectrum runs from 108 to 178 cm⁻¹.", "The remaining notes are on the crystal's structure and ground state.", "Another structure of this formula, one built by analogy with a form of PbSe₂, in space group I4/mcm, lies 58 meV per atom below the crystal."]}, "run_times": {"this_property": ["Our DFT code, r²SCAN+rVV10 single point (6 atoms, 256 k-points): 10 s on 4 vCPUs (AMD EPYC).", "Our DFT code, r²SCAN+rVV10 single point, 30 runs: from 9 s (6 atoms, 256 k-points) to 29 s (12 atoms, 128 k-points) on 16 vCPUs, summing to 9.9 min.", "Our DFT code, r²SCAN DFPT permittivity and Born charges with their ground state (6 atoms, 168 k-points, further k-points of its own for the field's response): 30 s on 16 vCPUs (AMD EPYC).", "phonopy, phonon spectrum and thermal properties from given force constants (6 atoms): 1 s on 4 vCPUs (AMD EPYC).", "phonopy, phonon density of states from given force constants (6 atoms): 2 s on 4 vCPUs (AMD EPYC).", "phonopy, phonon dispersion from given force constants (6 atoms): 1 s on 4 vCPUs (AMD EPYC).", "Together these used 2.8 vCPU-hours."]}}